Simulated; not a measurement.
{"formula": "Rb2LiSbS4", "space_group": "Fddd", "property": "electric field gradients and quadrupole couplings", "method": {"name": "r²SCAN+rVV10", "program": "dft", "known_error": "In our tests on 74 crystals, 83 quadrupole couplings of various elements lay typically 10% from the measured ones, and within 25% four times in five, though small ones can be far off."}, "notes": ["The gradients are for atoms at rest. Vzz is the tensor's principal value of largest size. A coupling is the size of eQVzz/h, for the isotope's tabulated quadrupole moment Q (Stone, IAEA, INDC(NDS)-0833, 2021).", "Spin–orbit coupling is left out, which can move the gradients at and beside Sb. In our tests it moved some heavy elements' by next to nothing, and Bi's in Bi₂Se₃ by over half.", "The remaining notes are on the crystal's structure and ground state.", "The gap in r²SCAN+rVV10 is typically 20 to 30% too narrow, by our tests."], "caution": "Some of these results are doubtful; see the notes after them.", "structure": {"origin_choice": 2, "cell": {"a": 5.884, "b": 13.461, "c": 23.767}, "sites": [["Rb", "16g", 0.125, 0.125, 0.3035], ["Li", "8a", 0.125, 0.125, 0.125], ["Sb", "8b", 0.125, 0.125, 0.625], ["S", "32h", 0.1118, 0.2726, 0.8217]], "relaxed_in": "r²SCAN+rVV10", "starting_structure": "a calculated one from the Alexandria database"}, "values": {"sites": {"Rb": {"Vzz_1e21_V_per_m2": 4.56, "asymmetry": 0.33, "isotope": "87Rb", "quadrupole_coupling_size_MHz": 14.7, "highest_NQR_line_MHz": 7.49}, "Li": {"Vzz_1e21_V_per_m2": 0.07, "asymmetry": 0.75, "isotope": "7Li", "quadrupole_coupling_size_MHz": 0.068, "highest_NQR_line_MHz": 0.037}, "Sb": {"Vzz_1e21_V_per_m2": 2.05, "asymmetry": 0.95, "Vzz_axis": "along c", "isotope": "121Sb", "quadrupole_coupling_size_MHz": 27.0, "highest_NQR_line_MHz": 7.19}, "S": {"Vzz_1e21_V_per_m2": 19.0, "asymmetry": 0.03, "isotope": "33S", "quadrupole_coupling_size_MHz": 31.8, "highest_NQR_line_MHz": 15.9}}}, "ground_state": {"method": "r²SCAN+rVV10", "program": "dft", "energy_above_hull_meV_per_atom": 49, "magnetic_order": "none"}, "notes_on_the_results": {"notes": ["By Löwdin's projections, Sb's p orbital along the axis of Vzz holds 0.85 electrons, and the two across it 0.86 each on average. These counts move charge from anions to cations, so they compare only between sites with like neighbours, and to about 0.03 electron. In our tests an imbalance of under 0.2 electron followed the gradient poorly.", "Where the asymmetry is near 1, Vzz's sign and axis say little."]}, "run_times": {"this_property": ["r²SCAN+rVV10 single point with electric field gradients (16 atoms, 120 k-points): 13 s on 16 vCPUs (Intel Xeon).", "r²SCAN+rVV10 single point (16 atoms, 120 k-points): 22 s on 16 vCPUs (Intel Xeon).", "Together these used 9.3 vCPU-minutes."]}}